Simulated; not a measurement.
{"formula": "SrAu2", "space_group": "Imma", "property": "surface energy and work function", "of": {"face": "(0 1 1)", "termination": "Au, with SrAu at 0.94 Å beneath it as cut"}, "method": {"name": "r²SCAN on a slab", "program": "dft", "known_error": "In our r²SCAN tests, work functions were 0.2 eV too low on average and up to 0.7 (37 faces of 16 crystals), and five elements' mean surface energies within 21% of measurement; compounds' are untested."}, "notes": ["The surface stress is rough: in our test on one face of a metal, it went from 0.8 to 1.9 N/m with the mesh and the thickness.", "The cut breaks 22.5 Sr–Au (3.30 to 3.45 Å), 11.3 Au–Au (2.77 to 3.14 Å) and 3.8 Sr–Sr (3.82 Å) bonds per nm², for the two new faces together.", "The slab is bare and stoichiometric. A learned potential (PET-OMat) chose its cut and starting positions, from which r²SCAN relaxed it. A reconstruction may have been missed, and no other thickness was tried.", "The values leave out spin–orbit coupling."], "structure": {"cell": {"a": 4.761, "b": 7.549, "c": 8.247}, "sites": [["Sr", "4e", 0, 0.25, 0.0365], ["Au", "8h", 0, 0.0418, 0.6638]], "relaxed_in": "r²SCAN", "starting_structure": "a measured one from the Crystallography Open Database", "slab": {"atoms": 18, "thickness_A": 16.7, "surface_cell": {"a": 4.76, "b": 6.08, "gamma": 66.9}}}, "values": {"surface_energy_J_per_m2": 0.64, "work_function_eV": 3.39, "tensile_surface_stress_averaged_over_directions_N_per_m": 0.3, "outer_atoms_move_out_from_slab_middle_A": {"Au": -0.27}}, "ground_state": {"method": "r²SCAN", "program": "dft", "energy_above_hull_meV_per_atom": 0, "magnetic_order": "none"}, "notes_on_the_results": {"notes": ["Another cut of this face gives 0.63 J/m²."]}, "run_times": {"this_property": ["The learned potential PET-OMat, first guess at the structure, which DFT may not use (6 atoms): 12 s on 4 vCPUs (AMD EPYC).", "The learned potential PET-OMat, screening and relaxations of candidate slabs, 4 runs (at most 112 atoms): from 28 s (1 face) to 1.8 min (12 faces) on 16 vCPUs, summing to 3.4 min.", "r²SCAN relaxation in a fixed cell (18 atoms, 64 k-points, cell with vacuum, 4 steps): 2.2 min on 4 vCPUs (Intel Xeon Platinum 8259CL).", "r²SCAN relaxation in a fixed cell, 5 runs (cell with vacuum): from 29 s (24 atoms, 40 k-points, 4 steps) to 38 s (24 atoms, 36 k-points, 4 steps) on 16 vCPUs (AMD EPYC), summing to 2.7 min.", "r²SCAN single point, 3 runs: from 27 s (6 atoms, 12×12×12 k-mesh) to 99 s (18 atoms, 144 k-points, cell with vacuum) on 4 vCPUs, summing to 3.5 min.", "r²SCAN single point, 6 runs: from 20 s (6 atoms, 1,536 k-points) to 55 s (24 atoms, 96 k-points, cell with vacuum) on 16 vCPUs (AMD EPYC), summing to 3.8 min.", "Together these used 3.0 vCPU-hours.", "These runs were for 6 cuts of its faces together."]}}